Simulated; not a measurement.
{"property": "core-level binding energies and their shifts (XPS)", "surface": "bare TiN(100)", "species": "SiH3(NiPr2) ((diisopropylamino)silane), adsorbed whole. Its Si is bonded to 1 N of the surface; 2 of its H are each bonded to 1 Ti of the surface.", "structure_from": "r²SCAN+rVV10 in our DFT code relaxed it, after a search with a learned potential. It's the lowest structure found in which the adsorbate stays whole, and its reactions, which may lead lower, weren't searched for. In that functional it lies at -1.69 eV from the clean slab and the free adsorbate.", "series": ["Core levels after adsorption of the monoaminosilanes on bare TiN(100), changing the amino group", "Core levels after adsorption of SiH3(NiPr2) on the metals, nitrides and oxides that meet in selective deposition, changing the surface"], "slab": "The slab was cut from the bulk crystal, with 4 atomic layers. The lowest 2 are held at the bulk's places. Here its cell has 52 Ti, 53 N, Si, 17 H and 6 C in all, on 1.16 nm², which makes 0.86 of the added species per nm².", "definition": "A binding energy is the energy that takes one electron out of that atom's core shell, with the other electrons relaxed and the nuclei held, as in the main line of an X-ray photoelectron spectrum (XPS). It counts from the Fermi level. For a shift from a gas, the clean face's work function is added. A shift is this line less the other, so that a positive one is a higher binding energy. Its initial-state part is the change in the depth of the shell's Kohn–Sham level without a hole, and its final-state part is the rest, which is negative where the hole is better screened. Satellites, multiplets and vibrations are left out.", "method": "Plane-wave PAW DFT in VASP 6.6.1, in r²SCAN, RPBE and PBEsol, all on that one structure, with a cutoff of 450 eV, real-space projectors, Gaussian smearing of 0.15 eV, a Γ-centred 3×3 mesh, and the Coulomb kernel cut off across the vacuum. The PAW files are Ti_sv, N_GW, Si_GW, H and C. Each energy is the difference of two self-consistent total energies, with and without the hole (ΔSCF). The hole is spherical and has no spin, and the rest of the core is frozen. The runs have no spin. The electron goes to the Fermi level. Our own classical correction, for a charge and its mirror image with the calculated dipole, takes out the repulsion of the hole's periodic images. Charges are Bader's, from critic2, and count the hole's own. They're only a rough guide to a shift, since a hole makes its atom's basin swell, and the border between two atoms of one element moves easily. So a species' gain of Bader electrons overstates what the hole draws from the slab, most of all where its atom is bonded to the surface. A bond here is a distance within about 0.4 Å of the sum of two covalent radii.", "scale": "The calculation gives only differences, so each functional is made to match one measured line of each element, which no shift depends on: Si 2p3/2 at 107.1 eV in SiH4 gas (our estimate from the 107.3 eV that Ozaki et al., 2016 give for Si 2p, which we take for the doublet's centre); N 1s at 405.52 eV in NH3 gas (as given by Jana and Herbert, 2023); C 1s at 290.84 eV in CH4 gas (as given by Wang and Chong, 2025); Ti 2p3/2 at 453.8 eV from the Fermi level in titanium (as given by the X-Ray Data Booklet).", "known_errors": "Our lab check was on faces of metals, clean and with atoms or small molecules. r²SCAN missed 19 measured shifts of the substrate's own top atoms by 0.07 eV on average, or 20% of their mean size (RPBE by 0.06 eV and PBEsol by 0.06 eV), and by 0.1 at most, and had the right sign in 15 of the 15 of 0.2 eV or more. It missed 34 binding energies by 0.20 eV on average, or 0.05% (RPBE by 0.26 eV and PBEsol by 0.27 eV), and by 0.7 at most. In a change of those from one species or surface to another it missed by 0.29 eV, or 23% of the changes' mean size. That met our own marks. It had no case like this one, with such a species on this sort of substrate, so these values' errors may be larger. The scale of Ti is set in a metallic crystal, and carries over to other materials less well. On such scales r²SCAN's binding energies of gases were off from measurements by -0.1 to +0.1 eV for Sn, -1.2 to -0.3 eV for Ti, -1.1 to -0.3 eV for Cr, +0.3 to +0.4 eV for Fe and +0.2 to +0.9 eV for Co (at most 0.3%), and no other element was tested. A distance between such a line and another element's has that error too, and shifts between like compounds should be surer. On the molecules by which we chose the PAW files, r²SCAN's shifts differed on average from those of all-electron PySCF, whose whole core relaxes, by 0.18 eV for Si (7%; 6 molecules; 0.11 eV in the final-state part alone), 0.04 eV for N (1%; 8 molecules; 0.02 eV in the final-state part alone), 0.05 eV for C (1%; 10 molecules; 0.03 eV in the final-state part alone) and 0.09 eV for Ti (3%; 3 molecules; 0.10 eV in the final-state part alone). In tests on Al, Cu or Ru, a line moved by 0.02 eV on average and 0.07 at most with the holes twice as far apart, at the same coverage (6 holes, in PBEsol); by 0.01 eV on average and 0.02 at most with a finer k-mesh (6 holes, in PBEsol); by 0.04 eV on average and 0.14 at most with a cutoff of 600 eV and exact projectors (6 holes, in r²SCAN). At the top of a tall species the holes' distance moved one by 0.11 eV. No thicker slab of a metal was tested. No shift of a surface species from a free molecule was checked against measurements, and such a one also has the error of the face's vacuum level. The lines are for this coverage, and include the field of the species in the other cells. In three PBEsol tests outside metals, a quarter of the coverage moved a line by 0.14 to 0.37 eV, or 14 to 27% of the species' change to the vacuum level. A line also depends on its structure: bonds 0.02 Å shorter moved one molecule's Hf 4f by 0.22 eV.", "substrate": {"about": "Its own lines are of a hole in a supercell of 128 atoms of the bulk crystal, at the slab's calculated lattice. The scales' crystals have lattices of their own, so even a pure metal's line can differ a little from the one that sets its scale.", "binding_energy_eV": {"Ti 2p3/2": {"r²SCAN": 454.73, "RPBE": 454.75, "PBEsol": 454.76}, "N 1s": {"r²SCAN": 397.22, "RPBE": 397.22, "PBEsol": 397.43}}, "clean_face's_work_function_eV": {"r²SCAN": 2.71, "RPBE": 2.63, "PBEsol": 2.91}, "work_function_with_the_species_in_r²SCAN_eV": 2.63}, "lines": [{"line": "Si 2p3/2", "atom": "Si1", "which_is": "Si in SiH3(NiPr2), bonded to 3 H and N, and to N of the surface", "atoms_like_it_with_itself": 1, "bond_lengths_ang": {"H": [1.54, 1.62, 1.63], "N": [1.77], "surface N": [1.76]}, "height_over_the_clean_face's_outermost_heavy_atom_ang": 1.7, "binding_energy_eV": {"r²SCAN": 101.68, "RPBE": 101.55, "PBEsol": 101.47}, "shifts": [{"from": "free SiH3(NiPr2)'s Si bonded to 3 H and N", "eV": {"r²SCAN": -2.03, "RPBE": -2.18, "PBEsol": -2.0}, "initial-state_part_in_r²SCAN_eV": 0.54, "final-state_part_in_r²SCAN_eV": -2.57}], "in_r²SCAN": {"bader_charge_without_and_with_the_hole_e": [2.84, 2.11], "species'_gain_of_bader_electrons_with_the_hole": 0.72, "correction_for_the_hole's_images_already_included_eV": -0.02}}, {"line": "N 1s", "atom": "N2", "which_is": "N in SiH3(NiPr2), bonded to 2 C and Si", "atoms_like_it_with_itself": 1, "bond_lengths_ang": {"C": [1.49, 1.5], "Si": [1.77]}, "height_over_the_clean_face's_outermost_heavy_atom_ang": 2.7, "doubt": "With a hole in every cell the work function is under 2 eV, so the species probably draws too many electrons. In one such test, putting the holes twice as far apart cut those by 30%, and the line by 0.11 eV.", "binding_energy_eV": {"r²SCAN": 399.3, "RPBE": 399.23, "PBEsol": 399.3}, "shifts": [{"from": "the substrate's own line", "eV": {"r²SCAN": 2.08, "RPBE": 2.01, "PBEsol": 1.86}, "initial-state_part_in_r²SCAN_eV": 0.73, "final-state_part_in_r²SCAN_eV": 1.35}, {"from": "free SiH3(NiPr2)'s N bonded to 2 C and Si", "eV": {"r²SCAN": -1.62, "RPBE": -1.74, "PBEsol": -1.61}, "initial-state_part_in_r²SCAN_eV": 0.48, "final-state_part_in_r²SCAN_eV": -2.1}], "in_r²SCAN": {"bader_charge_without_and_with_the_hole_e": [-1.5, -1.3], "species'_gain_of_bader_electrons_with_the_hole": 0.43, "correction_for_the_hole's_images_already_included_eV": -0.09}}, {"line": "C 1s", "atom": "C3", "which_is": "C in SiH3(NiPr2), bonded to H, N and 2 C", "atoms_like_it_with_itself": 2, "bond_lengths_ang": {"H": [1.09], "N": [1.49], "C": [1.53, 1.53]}, "height_over_the_clean_face's_outermost_heavy_atom_ang": 3.1, "doubt": "With a hole in every cell the work function is under 2 eV, so the species probably draws too many electrons. In one such test, putting the holes twice as far apart cut those by 30%, and the line by 0.11 eV.", "binding_energy_eV": {"r²SCAN": 286.78, "RPBE": 286.71, "PBEsol": 286.66}, "shifts": [{"from": "free SiH3(NiPr2)'s C bonded to H, N and 2 C", "eV": {"r²SCAN": -1.87, "RPBE": -1.95, "PBEsol": -1.87}, "initial-state_part_in_r²SCAN_eV": -0.22, "final-state_part_in_r²SCAN_eV": -1.65}], "in_r²SCAN": {"bader_charge_without_and_with_the_hole_e": [0.4, -0.72], "species'_gain_of_bader_electrons_with_the_hole": 0.4, "range_of_the_like_atoms'_initial-state_shifts_from_this_one_eV": [0.0, 0.21], "correction_for_the_hole's_images_already_included_eV": -0.1}}, {"line": "C 1s", "atom": "C4", "which_is": "C in SiH3(NiPr2), bonded to 3 H and C", "atoms_like_it_with_itself": 4, "bond_lengths_ang": {"H": [1.09, 1.09, 1.09], "C": [1.53]}, "height_over_the_clean_face's_outermost_heavy_atom_ang": 4.4, "doubt": "With a hole in every cell the work function is under 2 eV, so the species probably draws too many electrons. In one such test, putting the holes twice as far apart cut those by 30%, and the line by 0.11 eV. The hole draws much of an electron from the slab, although it lies over 4 Å above the surface. That state may be weak in a spectrum, whose main line would then lie higher.", "binding_energy_eV": {"r²SCAN": 286.26, "RPBE": 286.09, "PBEsol": 286.1}, "shifts": [{"from": "free SiH3(NiPr2)'s C bonded to 3 H and C", "eV": {"r²SCAN": -1.33, "RPBE": -1.54, "PBEsol": -1.33}, "initial-state_part_in_r²SCAN_eV": 0.0, "final-state_part_in_r²SCAN_eV": -1.33}], "in_r²SCAN": {"bader_charge_without_and_with_the_hole_e": [0.0, -1.18], "species'_gain_of_bader_electrons_with_the_hole": 0.65, "range_of_the_like_atoms'_initial-state_shifts_from_this_one_eV": [-0.01, 0.11], "correction_for_the_hole's_images_already_included_eV": -0.03}}, {"line": "N 1s", "atom": "N5", "which_is": "surface N bonded to 5 Ti, and to Si of the species", "atoms_like_it_with_itself": 1, "bond_lengths_ang": {"Ti": [2.13, 2.2, 2.21, 2.22, 2.24], "species Si": [1.76]}, "height_over_the_clean_face's_outermost_heavy_atom_ang": 0.0, "binding_energy_eV": {"r²SCAN": 397.44, "RPBE": 397.41, "PBEsol": 397.6}, "shifts": [{"from": "the substrate's own line", "eV": {"r²SCAN": 0.23, "RPBE": 0.19, "PBEsol": 0.17}, "initial-state_part_in_r²SCAN_eV": -0.05, "final-state_part_in_r²SCAN_eV": 0.28}], "in_r²SCAN": {"bader_charge_without_and_with_the_hole_e": [-2.03, -1.64], "correction_for_the_hole's_images_already_included_eV": 0.0}}, {"line": "Ti 2p3/2", "atom": "Ti6", "which_is": "surface Ti bonded to H and 5 N", "atoms_like_it_with_itself": 2, "bond_lengths_ang": {"H": [1.95], "N": [2.03, 2.06, 2.11, 2.15, 2.21]}, "height_over_the_clean_face's_outermost_heavy_atom_ang": -0.1, "binding_energy_eV": {"r²SCAN": 454.79, "RPBE": 454.79, "PBEsol": 454.78}, "shifts": [{"from": "the substrate's own line", "eV": {"r²SCAN": 0.06, "RPBE": 0.03, "PBEsol": 0.02}, "initial-state_part_in_r²SCAN_eV": 0.12, "final-state_part_in_r²SCAN_eV": -0.06}], "in_r²SCAN": {"bader_charge_without_and_with_the_hole_e": [1.82, 1.44], "correction_for_the_hole's_images_already_included_eV": 0.0}}], "agreement_of_the_functionals": {"shifts_whose_sign_they_agree_on": 6, "shifts_whose_sign_they_disagree_on": 0, "other_shifts_within_0.1_eV_of_zero_in_one_or_more": 1, "their_mean_span": "0.13 eV, or 10% of the shifts' mean size"}, "clean_face's_top_atoms'_binding_energies_in_r²SCAN_eV": ["N bonded to 5 Ti, 0.0 Å deep: 396.83", "Ti bonded to 5 N, 0.2 Å deep: 454.80", "N bonded to 6 Ti, 2.2 Å deep: 397.44", "Ti bonded to 6 N, 2.2 Å deep: 454.55"], "structure": {"about": "In Å, with z along the outward normal. The atoms with lines are numbered, and the rest of the species and the slab's nearest atoms follow.", "cell_ang": [[10.77, 0.0, 0.0], [0.0, 10.77, 0.0], [0.0, 0.0, 22.0]], "atoms": ["Si1 0.00 0.00 0.00", "N2 -0.19 1.47 0.97", "C3 1.01 2.23 1.38", "C4 1.65 1.71 2.67", "N5 -0.03 0.06 -1.76", "Ti6 2.14 0.46 -1.85", "H -1.60 -0.26 0.05", "H 0.25 -1.47 0.38", "H 1.61 0.22 0.02", "C 0.74 3.74 1.47", "C -1.30 1.60 1.97", "C -2.57 2.20 1.40", "C -1.58 0.31 2.75", "H 0.99 1.81 3.53", "H 1.91 0.65 2.56", "H 2.56 2.26 2.89", "H 1.74 2.10 0.58", "H 0.14 4.02 2.34", "H 0.20 4.08 0.58", "H 1.69 4.28 1.54", "H -0.93 2.32 2.71", "H -3.04 1.52 0.69", "H -2.36 3.14 0.88", "H -3.28 2.41 2.20", "H -0.66 -0.11 3.15", "H -2.26 0.53 3.58", "H -2.06 -0.44 2.12", "Ti -2.19 -0.37 -1.84", "N 4.12 0.88 -1.74", "N 2.04 0.46 -3.90", "N 2.46 -1.63 -1.78", "Ti -0.03 0.05 -3.89", "N 1.63 2.55 -1.78", "Ti -0.46 2.23 -1.88", "Ti 0.39 -2.14 -1.88", "N -2.52 1.72 -1.80", "N -0.87 4.20 -1.75", "Ti 1.22 4.63 -1.91", "N -1.69 -2.45 -1.77", "Ti 4.10 0.87 -3.92", "Ti 2.44 -1.60 -3.91", "Ti -2.95 3.77 -1.92", "Ti 4.55 -1.20 -1.91", "Ti 1.62 2.51 -3.90", "Ti 3.70 2.96 -1.91", "N -2.10 -0.37 -3.90", "N -0.44 2.12 -3.90", "N 0.38 -2.03 -3.90", "Ti 6.16 1.29 -1.92", "N -4.18 -0.79 -1.74", "N 0.80 -4.11 -1.74"]}, "run_times": ["the ground state of a slab in VASP, in PBEsol and then RPBE and then r²SCAN (129 atoms): 4,561 s on 16 vCPUs (AMD EPYC).", "a core hole of a slab in VASP, in PBEsol and then RPBE and then r²SCAN, 6 runs (129 atoms): 2,464 to 4,663 s each on 16 vCPUs (AMD EPYC, Intel Xeon)."]}